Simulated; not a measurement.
{"formula": "Ba4Zr3TiO12", "space_group": "P4/mmm", "property": "core-level shift in X-ray photoemission", "of": {"line": "Ti 2p", "reference": "titanium, in space group 194"}, "method": {"name": "r²SCAN without spin–orbit coupling, with a core electron taken out of one atom in a supercell of 80 atoms, and the valence electrons relaxed (ΔSCF). Our own script subtracts the reference crystal's result", "program": "VASP 6.6.1, with our DFT code and pydefect 0.10.1 for a charged supercell's images", "known_error": "In our tests on 16 lines of oxides with a gap, 11 shifts were 0.4 to 1.5 eV above the measured ones, by 1.1 on average, and the others, which were Ti's and those of the narrow-gap Bi₂O₂Se, were up to 0.8 below them."}, "notes": ["The hole leaves the supercell charged. The screening part includes a correction of +0.33 eV for its periodic images, with the electrons' permittivity of 4.8 that our DFT code gives in r²SCAN.", "Counted from the valence band's top, as the known error's measurements of such crystals are too, a shift tells as much of that top as of the atom's charge. Counted from the Fermi level, as most spectra are, the line would lie higher by up to that top's real distance from the conduction band. The top is r²SCAN's, whose error differs between kinds of state, so a small shift between two crystals with unlike tops may be the functional's.", "A positive shift is a higher binding energy than the reference's. The initial-state part is from the level's depth in the ground state, and the screening part is positive where the hole is screened less well than in the reference. Satellites, vibrations and surfaces are left out.", "The level's depth is from the crystal's own cell, and the screening part from two runs of the supercell with the same settings, with the hole and without. There the hole's atom is a species of its own, and the others may have softer PAW files.", "The reference was calculated at its measured structure.", "The remaining notes are on the crystal's structure and ground state.", "The gap in r²SCAN is typically 20 to 30% too narrow, by our tests."], "structure": {"cell": {"a": 4.165, "c": 16.566}, "sites": [["Ba", "2g", 0, 0, 0.1278], ["Ba", "2g", 0, 0, 0.3831], ["Zr", "1c", 0.5, 0.5, 0], ["Zr", "2h", 0.5, 0.5, 0.2546], ["Ti", "1d", 0.5, 0.5, 0.5], ["O", "2e", 0, 0.5, 0.5], ["O", "2f", 0, 0.5, 0], ["O", "2h", 0.5, 0.5, 0.1276], ["O", "2h", 0.5, 0.5, 0.3836], ["O", "4i", 0, 0.5, 0.2544]], "relaxed_in": "r²SCAN", "starting_structure": "a calculated one from the Materials Project"}, "values": {"binding_energy_from_the_valence_band_top_eV": 455.61, "binding_energy_shift_eV": 1.81, "initial_state_part_eV": 0.17, "screening_part_eV": 1.64, "counted_from": "the valence band's top", "reference_counted_from": "the Fermi level"}, "ground_state": {"method": "r²SCAN", "program": "our DFT code", "energy_above_hull_meV_per_atom": 12, "magnetic_order": "none"}, "run_times": {"this_property": ["Our DFT code, r²SCAN DFPT permittivity and Born charges with their ground state (20 atoms, 64 k-points, further k-points of its own for the field's response): 25 s on 16 vCPUs (AMD EPYC).", "pydefect, image-charge correction: 1 s on 4 vCPUs (Intel Xeon).", "Its runs, timed or not, include those on its reference."]}}